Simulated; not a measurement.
{"formula": "Bi6GeTe10", "space_group": "R-3m", "property": "effective masses", "method": {"name": "r²SCAN+rVV10 without spin–orbit coupling or phonons, as the bare bands' conductivity masses, averaged over each edge's carriers at 300 K", "program": "The DFT code and BoltzTraP2 26.3.1", "known_error": "In our tests on two lead chalcogenides, of whose gaps spin–orbit coupling takes much, masses without it were about four times the measured ones or more."}, "notes": ["A carrier's mass is the harmonic mean over directions.", "The distance to the next band is the least at one k-point, among the states within 0.1 eV of the edge.", "Coordinates of k are in the reciprocal axes of the conventional cell.", "The remaining notes are on the crystal's structure and ground state.", "Without spin–orbit coupling, the gap in r²SCAN+rVV10 of a compound of Pb, Bi or Po can be far wider than the real one, as it is in PbTe and Bi₂Te₃.", "With spin–orbit coupling a gap in r²SCAN+rVV10 is usually too narrow, so it needn't be nearer the real one than the gap without."], "caution": "Some of these results are doubtful; see the notes after them.", "structure": {"cell": {"a": 4.37, "c": 104.721}, "sites": [["Ge", "3a", 0, 0, 0], ["Bi", "6c", 0, 0, 0.2365], ["Bi", "6c", 0, 0, 0.2979], ["Bi", "6c", 0, 0, 0.4693], ["Te", "6c", 0, 0, 0.0519], ["Te", "6c", 0, 0, 0.1164], ["Te", "6c", 0, 0, 0.1809], ["Te", "6c", 0, 0, 0.349], ["Te", "6c", 0, 0, 0.4137]], "relaxed_in": "r²SCAN+rVV10", "starting_structure": "a guess, made by putting other elements into a known structure and scaling its cell"}, "values": {"electron_mass_mₑ": 0.34, "electron_masses_by_direction_mₑ": {"in the ab plane": 0.24, "along c": 1.6}, "electron_density_of_states_mass_mₑ": 0.41, "effective_density_of_conduction_states_at_300_K_per_cm3": 6.6e+18, "conduction_bottom_at": "zone-boundary point k = (0, 0, 1.5)", "distance_to_the_next_conduction_band_eV": 0.01, "hole_mass_mₑ": 0.29, "hole_masses_by_direction_mₑ": {"in the ab plane": 0.2, "along c": 2.5}, "hole_density_of_states_mass_mₑ": 0.3, "effective_density_of_valence_states_at_300_K_per_cm3": 4.2e+18, "valence_top_at": "zone-boundary point k = (0, 0, 1.5)", "distance_to_the_next_valence_band_eV": 0.02}, "ground_state": {"method": "r²SCAN+rVV10", "program": "dft", "energy_above_hull_meV_per_atom": 7, "magnetic_order": "none"}, "notes_on_the_results": {"notes": ["Spin–orbit coupling, which is left out, takes much of HSE06's gap, so the real masses may be far from these, and even several times lighter.", "With spin–orbit coupling HSE06 leaves little or no gap, so the real crystal may be a semimetal without these band edges."]}, "run_times": {"this_property": ["r²SCAN+rVV10 single point with band energies, 6 runs (17 atoms, 49 k-points): from 10 s (bands at 14 k-points) to 72 s (bands at 320 k-points) on 16 vCPUs (AMD EPYC), summing to 4.4 min.", "BoltzTraP2, band interpolation and Boltzmann transport (17 atoms, 13 bands, 507 irreducible k-points): 11 s on 4 vCPUs (AMD EPYC).", "Together these used 72 vCPU-minutes."]}}